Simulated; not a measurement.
{"formula": "Ba3Ho2Cu2PtO10", "space_group": "C2/m", "property": "electric field gradients and quadrupole couplings", "method": {"name": "r²SCAN+U (U = 3 eV on Cu)", "program": "our DFT code", "known_error": "In our tests on 74 crystals, none a known magnet or with a U, 83 quadrupole couplings lay typically 10% from the measured ones, but small ones can be far off, and in four salts with nearly degenerate d orbitals Fe's Mössbauer splittings were mostly 1.6 to 3 times too large."}, "notes": ["The gradients are for atoms at rest. Vzz is the tensor's principal value of largest size. A coupling is the size of eQVzz/h, for the isotope's tabulated quadrupole moment Q (Stone, IAEA, INDC(NDS)-0833, 2021). A site's number counts its element's sites in the structure's order.", "Spin–orbit coupling is left out, which can move the gradients at and beside Pt. In our tests it moved some heavy elements' by next to nothing, and Bi's in Bi₂Se₃ by over half.", "The gradients are those of the magnetic state, whose order, uneven filling of the orbitals or slight distortion can give a site a gradient or an asymmetry that the structure's symmetry forbids. Where it makes a site's atoms differ, the largest is given. An NQR line leaves out the hyperfine field of that order, which would split it.", "Any hyperfine field from the 4f moments of Ho is left out.", "The remaining notes are on the crystal's structure and ground state.", "Ho is calculated as trivalent, with its 4f electrons held in the core, so their moment and levels are left out. Its PAW file is pslibrary's, regenerated with an added f projector that was set by agreement with VASP.", "The ground state's band edges weren't searched for again with spin–orbit coupling, so its gap with that may be too wide. VASP's runs for spin–orbit coupling didn't start from the ground state's filling of the orbitals, and with a U they may have ended in others.", "In our tests on ten oxides and oxychlorides of divalent Cu, the gap in r²SCAN with a U missed measured ones by 0.4 eV on average, and was from 1.0 too narrow to 0.4 too wide.", "With spin–orbit coupling a gap in r²SCAN+U is usually too narrow, so it needn't be nearer the real one than the gap without.", "The ground state's values with spin–orbit coupling are our DFT code's without it, plus the changes that VASP finds in r²SCAN+U, since our DFT code can't add it with our PAW files that hold 4f electrons in the core.", "r²SCAN+U can choose the wrong magnetic order, or give one to a crystal that really has none.", "Where Cu is beyond divalent, the gap and the moments can be false: r²SCAN with a U gave both to LaCuO₃, whose films are paramagnetic metals (Wang et al., arXiv:2504.07369, 2025)."], "caution": "Some of these results are doubtful; see the notes after them.", "structure": {"cell": {"a": 12.464, "b": 5.811, "c": 7.364, "beta": 105.7}, "sites": [["Ba", "2a", 0, 0, 0], ["Ba", "4i", 0.1522, 0, 0.5374], ["Ho", "4i", 0.3107, 0, 0.1259], ["Cu", "4i", 0.4092, 0, 0.797], ["Pt", "2d", 0, 0.5, 0.5], ["O", "4i", 0.3333, 0, 0.4521], ["O", "8j", 0.0184, 0.2802, 0.7199], ["O", "8j", 0.1836, 0.2707, 0.1268]], "relaxed_in": "r²SCAN+U (U = 3 eV on Cu)", "starting_structure": "a calculated one from the Materials Project"}, "values": {"sites": {"Ba1": {"Vzz_1e21_V_per_m2": 6.62, "asymmetry": 0.33, "isotope": "137Ba", "quadrupole_coupling_size_MHz": 37.8, "highest_NQR_line_MHz": 19.2}, "Ba2": {"Vzz_1e21_V_per_m2": 9.37, "asymmetry": 0.13, "isotope": "137Ba", "quadrupole_coupling_size_MHz": 53.5, "highest_NQR_line_MHz": 26.8}, "Ho": {"Vzz_1e21_V_per_m2": null}, "Cu": {"Vzz_1e21_V_per_m2": -8.84, "asymmetry": 0.21, "Vzz_axis": "at 88° to its shortest bond (to O)", "isotope": "63Cu", "quadrupole_coupling_size_MHz": 47.0, "highest_NQR_line_MHz": 23.7}, "Pt": {"Vzz_1e21_V_per_m2": null}, "O1": {"Vzz_1e21_V_per_m2": 10.8, "asymmetry": 0.11, "isotope": "17O", "quadrupole_coupling_size_MHz": 6.66, "highest_NQR_line_MHz": 1.99}, "O2": {"Vzz_1e21_V_per_m2": 8.94, "asymmetry": 0.82, "isotope": "17O", "quadrupole_coupling_size_MHz": 5.53, "highest_NQR_line_MHz": 1.51}, "O3": {"Vzz_1e21_V_per_m2": 5.76, "asymmetry": 0.34, "isotope": "17O", "quadrupole_coupling_size_MHz": 3.56, "highest_NQR_line_MHz": 1.05}}}, "ground_state": {"method": "r²SCAN+U", "program": "our DFT code", "energy_above_hull_meV_per_atom": 0, "magnetic_order_without_4f_moments": "antiferromagnetic"}, "notes_on_the_results": {"notes": ["In 10²¹ V/m², Vzz comes out as +11.7 (asymmetry 0.89) at Ho. That isn't given as a value, since the 4f electrons are frozen as a round shell, which leaves out their own gradient.", "In 10²¹ V/m², Vzz comes out as −11.9 (asymmetry 0.14) at Pt. That isn't given as a value, since it's what is left of large parts that cancel, on which our codes have disagreed.", "By Löwdin's projections, Cu's d orbitals hold 9.33 electrons, and dxy + dx²−y² − (dxz + dyz)/2 − dz² is −0.55, with z along the axis of Vzz. These counts move charge from anions to cations, so they compare only between sites with like neighbours, and to about 0.03 electron. A positive imbalance makes Vzz more positive, but uneven p orbitals, which aren't counted, often outweigh it.", "Where the asymmetry is near 1, Vzz's sign and axis say little.", "The remaining notes are on the crystal's structure and ground state.", "The electrons with a U may settle in several states, and this is the lowest that a search found in this cell."]}, "run_times": {"this_property": ["Our DFT code, r²SCAN+U single point with electric field gradients (18 atoms, 162 k-points, spin-polarised): 60 s on 16 vCPUs (AMD EPYC).", "Our DFT code, r²SCAN+U single point (18 atoms, 162 k-points, spin-polarised): 61 s on 16 vCPUs (AMD EPYC).", "Together these used 32 vCPU-minutes."]}}